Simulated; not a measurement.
{"formula": "Cr2NiRh", "space_group": "P4/mmm", "property": "orbital make-up of the electronic states", "method": {"name": "r²SCAN, with Löwdin's projections of the states", "program": "our DFT code", "known_error": "In our tests on 61 crystals, our DFT code and VASP agreed within 0.05 eV on a centre and 1 point on a share nine times in ten, but another choice of orbitals often changes a share by 10 to 60% of itself, and typically moves a centre by 0.1 eV, or by 0.3 for an early metal's d and 0.7 for a metal's p."}, "notes": ["Our DFT code projects the states on free atoms' orbitals, made orthogonal by Löwdin's method, and our own script averages over energy, so counts and shares are approximate.", "A shell's centre is the mean energy of the middle 80% of its filled states, over all its element's atoms, and its marks are the means around their 10% and 90% points. Its count includes its share of the bonds, so a formally empty shell has one too.", "Energies are from the Fermi level, and states are counted down to −12 eV, or −17 for Cr 3d. A shell may have gaps between its marks, so its centre is a mean and needn't be a level. Weight in a distant band can pull a mark far out, and the centre too.", "Densities of states are of both spins, and are converged to about 5%, except beside narrow peaks and in dips. Those at the Fermi level are averaged over about 0.1 eV, so beside a steep edge they take in its tail.", "The rest of the states lies in shells that aren't named, such as most elements' outer s, or in no orbital, as between the atoms. Most metals' empty p shells aren't projected on, so their neighbours' counts and shares take in part of that weight.", "The remaining notes are on the crystal's structure and ground state.", "r²SCAN puts the magnetic metals Cr, Fe and Co too low in energy beside many of their compounds, so one that has been made can seem unstable, most of all where that element is among its competing phases.", "r²SCAN can give a metal moments that are too large, or that the real one lacks, and can choose the wrong order.", "r²SCAN's large moments on Cr made several metals' volumes over 5% too large in our tests."], "structure": {"cell": {"a": 3.683, "c": 3.715}, "sites": [["Cr", "2e", 0, 0.5, 0.5], ["Ni", "1a", 0, 0, 0], ["Rh", "1c", 0.5, 0.5, 0]], "relaxed_in": "r²SCAN", "starting_structure": "a calculated one from the Alexandria database"}, "values": {"filled_shells": {"Cr 3d": {"electrons_per_atom": 5.0, "centre_eV": -2.03, "lower_mark_eV": -4.3, "upper_mark_eV": -0.5}, "Ni 3d": {"electrons_per_atom": 8.8, "centre_eV": -2.05, "lower_mark_eV": -3.8, "upper_mark_eV": -0.8}, "Rh 4d": {"electrons_per_atom": 8.3, "centre_eV": -3.03, "lower_mark_eV": -4.7, "upper_mark_eV": -0.8}}, "states_at_the_fermi_level_per_eV_per_atom": 0.86, "mean_states_per_eV_per_atom_in_ranges_from_the_fermi_level": {"−1.5 to 0 eV": 1.57, "−0.3 to 0 eV": 1.02, "0 to 0.3 eV": 0.79, "0 to 1.5 eV": 0.5}, "shares_at_the_fermi_level_percent": {"Cr 3d": 47, "Rh 4d": 18, "Ni 3d": 14, "the rest": 21}, "states_at_the_fermi_level_per_eV_per_atom_of_its_element": {"Cr 3d": 0.81, "Ni 3d": 0.48, "Rh 4d": 0.62}}, "ground_state": {"method": "r²SCAN", "program": "our DFT code", "energy_above_hull_meV_per_atom": 5, "magnetic_order": "antiferromagnetic"}, "notes_on_the_results": {"notes": ["Within 1.5 eV of the Fermi level the density of states, per eV and atom and averaged over about 0.1 eV, is highest (2.12) at −1.15 eV. It stays above half of that from −2.78 to −0.18 eV, which reaches beyond those 1.5 eV. Within 1.5 eV of the Fermi level it is lowest (0.11) at +1.30 eV."]}, "run_times": {"this_property": ["Our DFT code, r²SCAN single point with density of states (4 atoms, 10×10×10 k-mesh, 18×18×18 k-mesh for the density of states, spin-polarised): 36 s on 16 vCPUs (AMD EPYC)."]}}